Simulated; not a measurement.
{"formula": "AuAl2", "space_group": "Fm-3m", "property": "pair of antisites", "of": {"defect": "Al and Au on each other's sites", "charge": 0}, "method": {"name": "r²SCAN supercell, relaxed in a fixed cell", "program": "dft", "known_error": "It wasn't checked against measurement; in seven tests a larger cell changed it by up to 0.34 eV, and may change it by more where the two atoms aren't neighbours or leave their sites."}, "notes": ["Two nearby atoms of unlike elements, from among Al and Au, were exchanged in a supercell of 48 atoms that repeats every 10.4 Å, and all atoms were relaxed in the fixed cell.", "The values leave out spin–orbit coupling."], "values": {"energy_to_exchange_two_nearby_atoms_eV": 2.13}, "structure": {"cell": {"a": 6.01}, "sites": [["Au", "4a", 0, 0, 0], ["Al", "8c", 0.25, 0.25, 0.25]], "relaxed_in": "r²SCAN", "starting_structure": "a measured one from the Crystallography Open Database"}, "ground_state": {"method": "r²SCAN", "program": "dft", "energy_above_hull_meV_per_atom": 0, "magnetic_order": "none"}, "notes_on_the_results": {"notes": ["The pair is Al–Au (2.60 Å), whose exchange takes 2.13 eV.", "The mean distance to the atoms that were nearest to each site goes from 2.60 to 2.72 Å with Au on Al's site and from 2.60 to 2.62 Å with Al on Au's site.", "A learned potential (PET-OMat) gave DFT its first guess, and found no other low minimum by pushing the atoms around this pair, leaving aside any in which it goes back."]}, "run_times": {"this_property": ["The learned potential PET-OMat, relaxations of a supercell with an antisite pair (48 atoms, 1 defect position): 23 s on 16 vCPUs (AMD EPYC).", "r²SCAN relaxation in a fixed cell, 2 runs (48 atoms, 3×3×3 k-mesh): 66 s (3 steps) and 2.0 min (4 steps) on 16 vCPUs (Intel Xeon).", "r²SCAN single point, 2 runs (3 atoms): 1 s (432 k-points) and 2 s (3,456 k-points) on 4 vCPUs (AMD EPYC).", "r²SCAN single point (48 atoms, 6×6×6 k-mesh): 75 s on 16 vCPUs (Intel Xeon).", "Together these used 76 vCPU-minutes.", "Its runs, timed or not, include those on the perfect crystal."]}}